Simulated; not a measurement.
{"formula": "AgCu2AsS4", "space_group": "I-42m", "property": "Seebeck coefficient against doping and temperature", "of": {"carriers": "electrons"}, "method": {"name": "Boltzmann equation at a constant relaxation time, on HSE06's bands with spin–orbit coupling, as our own script fitted them to its levels and r²SCAN's", "program": "The DFT code and BoltzTraP2 26.3.1", "known_error": "In our tests on 16 doped crystals with gaps under 1 eV in r²SCAN, it missed 66 measured coefficients by 20 μV/K in the median, and nine in ten by under 70."}, "notes": ["Each mass is that of one parabolic band with as many electrons and the same conductivity or Seebeck coefficient.", "The values without an axis are for grains of all orientations side by side.", "While one sign of carrier conducts, the coefficient depends on how the relaxation time changes with energy, and not on its length. The second set of values has scattering in proportion to the density of states, which in doped crystals missed measurements by more, nearly always falling short, and sometimes had the wrong sign.", "Doping only moves the Fermi level in the static crystal's bands, which is crude at 10²¹ per cm³. Phonon drag and polarons are left out, and whether the crystal can be so doped or so heated isn't calculated.", "The remaining notes are on the crystal's structure and ground state.", "r²SCAN puts Cu's and Ag's filled d levels too high, so such a compound's gap is typically 0.6 to 1.1 eV too narrow, and can close."], "structure": {"cell": {"a": 5.53, "c": 10.172}, "sites": [["Ag", "2a", 0, 0, 0], ["Cu", "4d", 0, 0.5, 0.25], ["As", "2b", 0, 0, 0.5], ["S", "8i", 0.2265, 0.2265, 0.3661]], "relaxed_in": "r²SCAN", "starting_structure": "a calculated one from the Alexandria database"}, "values": {"net_doping_per_cm3": [1e+18, 1e+19, 1e+20, 1e+21], "seebeck_coefficient_microvolt_per_K": {"300 K": [-336, -185, -108, -41], "600 K": [-533, -344, -191, -80], "900 K": [-630, -438, -256, -111]}, "seebeck_coefficient_with_scattering_by_density_of_states_microvolt_per_K": {"300 K": [-240, -64, 22, -2], "600 K": [-377, -185, -27, 2], "900 K": [-471, -276, -95, -4]}, "seebeck_coefficient_by_axis_microvolt_per_K": {"a": {"300 K": [-343, -196, -117, -46], "600 K": [-550, -361, -205, -86], "900 K": [-645, -452, -268, -116]}, "c": {"300 K": [-324, -166, -85, -13], "600 K": [-496, -307, -153, -54], "900 K": [-588, -397, -218, -92]}}, "conductivity_over_relaxation_time_1e18_per_ohm_m_s": {"300 K": [0.11, 0.93, 5.5, 26], "600 K": [0.057, 0.55, 4.3, 24], "900 K": [0.037, 0.37, 3.3, 22]}, "conductivity_over_relaxation_time_by_axis_1e18_per_ohm_m_s": {"a": {"300 K": [0.1, 0.87, 5.8, 32], "600 K": [0.059, 0.57, 4.7, 30], "900 K": [0.041, 0.41, 3.7, 27]}, "c": {"300 K": [0.13, 1.0, 5.0, 13], "600 K": [0.054, 0.51, 3.5, 12], "900 K": [0.029, 0.28, 2.4, 11]}}, "undoped_seebeck_coefficient_microvolt_per_K": {"600 K": -196, "900 K": -29}, "undoped_seebeck_coefficient_with_scattering_by_density_of_states_microvolt_per_K": {"600 K": -796, "900 K": -474}, "undoped_seebeck_coefficient_by_axis_microvolt_per_K": {"a": {"600 K": -228, "900 K": -74}, "c": {"600 K": -130, "900 K": 82}}, "undoped_conductivity_over_relaxation_time_1e18_per_ohm_m_s": {"600 K": 3.1e-05, "900 K": 0.0035}, "undoped_conductivity_over_relaxation_time_by_axis_1e18_per_ohm_m_s": {"a": {"600 K": 3.1e-05, "900 K": 0.0037}, "c": {"600 K": 3.1e-05, "900 K": 0.0031}}, "undoped_carriers_of_each_sign_per_cm3": {"600 K": 320000000000000.0, "900 K": 5.1e+16}, "fermi_level_above_the_conduction_band_bottom_eV": {"300 K": [-0.02, 0.05, 0.14, 0.31], "600 K": [-0.16, -0.04, 0.1, 0.29], "900 K": [-0.34, -0.16, 0.03, 0.27]}, "conductivity_mass_in_electron_masses": {"300 K": [0.26, 0.3, 0.51, 1.1], "600 K": [0.49, 0.52, 0.65, 1.2], "900 K": [0.76, 0.77, 0.86, 1.3]}, "seebeck_mass_in_electron_masses": {"300 K": [0.29, 0.39, 0.85, 1.4], "600 K": [0.68, 0.72, 0.96, 1.4], "900 K": [0.99, 1.0, 1.1, 1.4]}, "highest_power_factor_over_relaxation_time_1e10_W_per_m_K2_s": {"300 K": 6.5, "600 K": 18, "900 K": 29}, "doping_at_that_power_factor_per_cm3": {"300 K": 1e+20, "600 K": 3e+20, "900 K": 5e+20}, "seebeck_coefficient_at_that_power_factor_microvolt_per_K": {"300 K": -97, "600 K": -132, "900 K": -153}, "with_a_coefficient_of_at_least_100_microvolt_per_K": {"highest_power_factor_over_relaxation_time_1e10_W_per_m_K2_s": {"300 K": 6.5}, "doping_at_that_power_factor_per_cm3": {"300 K": 1e+20}, "seebeck_coefficient_at_that_power_factor_microvolt_per_K": {"300 K": -101}}, "gap_of_these_bands_eV": 1.21}, "ground_state": {"method": "r²SCAN", "program": "dft", "energy_above_hull_meV_per_atom": 21, "magnetic_order": "none"}, "notes_on_the_results": {"notes": ["The bands are r²SCAN's, corrected by a fit to HSE06's own levels at 42 k-points. Near the edges the fit misses a point that is left out of it by about 5 meV, on average.", "The bands have a gap of 1.21 eV, against a gap of 0.40 eV in r²SCAN with spin–orbit coupling.", "Within 0.3 eV of their bottom, the conduction bands have minima at Γ (one valley) and at the zone-boundary point k = (0.5, 0.5, 0) (2 valleys, 0.10 eV higher). Here k is in the reciprocal axes of the conventional cell. Valleys with a barrier of under 15 meV between them count as one. Where two bands cross, the interpolation can make the crossing look like a valley.", "The sums count the calculated bands' states within 1.2 eV of the band edges, with BoltzTraP2's limit on the Fermi function's argument (fd._FD_XMAX) set to 60. For the second set, our script finds the mean squared velocity at each energy in bins of 0.005 meV, on up to eight randomly shifted k-meshes.", "BoltzTraP2 interpolated the bands from 182 k-points that symmetry leaves distinct, and misses further points near the edges by about 1 meV. As a check, the sums were repeated with those further points in the interpolation, with other random shifts. That changes the given tables of Seebeck coefficients and conductivities by 2% or less, with a coefficient's size taken as at least 86 μV/K and at most 500.", "The undoped values hang on the gap, and the coefficient above all on the assumption that electrons and holes have the same relaxation time. At 600 and 900 K they hold only for a perfect crystal, since a real one's defects can outnumber so few carriers. At 300 K so few carriers cross the gap that they aren't given.", "The highest power factor is sought among the dopings of 10¹⁷ to 10²¹ per cm³ that give the coefficient the carriers' own sign, and leave the Fermi level within 0.5 eV of the gap. At 300 K its coefficient is under 100 μV/K in size, so the carriers' own conduction of heat would leave a poor thermoelectric."]}, "run_times": {"this_property": ["r²SCAN+SOC single point with band energies, 4 runs (8 atoms, 147 k-points): from 14 s (bands at 19 k-points) to 28 s (bands at 101 k-points) on 16 vCPUs (AMD EPYC), summing to 91 s.", "r²SCAN+SOC single point with band energies (8 atoms, 147 k-points, bands at 6 k-points): 30 s on 4 vCPUs (AMD EPYC).", "Gaussian-process model of a hybrid's correction to the bands, 3 runs: 1 to 2 s each on 4 vCPUs (Intel Xeon), summing to 5 s.", "HSE06+SOC single point with band energies, 2 runs (8 atoms, 3×3×3 k-mesh, light settings): 2.0 min (bands at 16 k-points) and 2.5 min (bands at 20 k-points) on 16 vCPUs (AMD EPYC).", "BoltzTraP2, band interpolation and Boltzmann transport, 2 runs (8 atoms, 10 bands): 32 s (218 irreducible k-points) and 39 s (182 irreducible k-points) on 4 vCPUs (AMD EPYC).", "BoltzTraP2, band interpolation and search for valleys (8 atoms, 10 bands, 182 irreducible k-points): 10 s on 4 vCPUs (Intel Xeon).", "Together these used 1.7 vCPU-hours."]}}